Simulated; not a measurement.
{"formula": "Tb4FeGa6Ge6", "space_group": "Im-3m", "property": "electric field gradients and quadrupole couplings", "method": {"name": "r²SCAN", "program": "our DFT code", "known_error": "In our tests on 74 crystals, none a known magnet or with a U, 83 quadrupole couplings lay typically 10% from the measured ones, but small ones can be far off, and in four salts with nearly degenerate d orbitals Fe's Mössbauer splittings were mostly 1.6 to 3 times too large."}, "notes": ["The gradients are for atoms at rest. Vzz is the tensor's principal value of largest size. A coupling is the size of eQVzz/h, for the isotope's tabulated quadrupole moment Q (Stone, IAEA, INDC(NDS)-0833, 2021).", "The gradients are those of the magnetic state, whose order, uneven filling of the orbitals or slight distortion can give a site a gradient or an asymmetry that the structure's symmetry forbids. Where it makes a site's atoms differ, the largest is given. An NQR line leaves out the hyperfine field of that order, which would split it.", "In our tests on five metals of lanthanides with 4f in the core, each relaxed in both codes, our DFT code's and VASP's gradients at atoms other than the lanthanide and Pt differed by up to a quarter, and small ones and their asymmetries by more.", "Any hyperfine field from the 4f moments of Tb is left out.", "The remaining notes are on the crystal's structure and ground state.", "Tb is calculated as trivalent, with its 4f electrons held in the core, so their moment and levels are left out. Its PAW file is pslibrary's, regenerated with an added f projector that was set by agreement with VASP.", "r²SCAN puts the magnetic metals Cr, Fe and Co too low in energy beside many of their compounds, so one that has been made can seem unstable, most of all where that element is among its competing phases.", "r²SCAN can give a metal moments that are too large, or that the real one lacks, and can choose the wrong order."], "caution": "Some of these results are doubtful; see the notes after them.", "structure": {"cell": {"a": 8.592}, "sites": [["Tb", "8c", 0.25, 0.25, 0.25], ["Fe", "2a", 0, 0, 0], ["Ga", "12d", 0.25, 0, 0.5], ["Ge", "12e", 0.2916, 0, 0]], "relaxed_in": "r²SCAN", "starting_structure": "a calculated one from the Materials Project"}, "values": {"sites": {"Tb": {"Vzz_1e21_V_per_m2": null}, "Fe": {"Vzz_1e21_V_per_m2": 0.0}, "Ga": {"Vzz_1e21_V_per_m2": 5.96, "asymmetry": 0.0, "Vzz_axis": "along ⟨100⟩", "isotope": "69Ga", "quadrupole_coupling_size_MHz": 24.7, "highest_NQR_line_MHz": 12.3}, "Ge": {"Vzz_1e21_V_per_m2": 1.12, "asymmetry": 0.0, "isotope": "73Ge", "quadrupole_coupling_size_MHz": 5.31, "highest_NQR_line_MHz": 0.886}}}, "ground_state": {"method": "r²SCAN", "program": "our DFT code", "energy_above_hull_meV_per_atom": 73, "magnetic_order_without_4f_moments": "antiferromagnetic"}, "notes_on_the_results": {"notes": ["In 10²¹ V/m², Vzz comes out as +5.96 (asymmetry 0.00) at Tb. That isn't given as a value, since the 4f electrons are frozen as a round shell, which leaves out their own gradient.", "Among the atoms of Ga, Vzz lies along 3 different directions.", "By Löwdin's projections, Ga's p orbital along the axis of Vzz holds 0.57 electrons, and the two across it 0.72 each on average. These counts move charge from anions to cations, so they compare only between sites with like neighbours, and to about 0.03 electron. In our tests an imbalance of under 0.2 electron followed the gradient poorly.", "At Ge, a coarser mesh of k-points may change the gradient by up to a quarter, or by 0.04 × 10²¹ V/m² where it is small."]}, "run_times": {"this_property": ["Our DFT code, r²SCAN single point with electric field gradients, 2 runs (34 atoms, spin-polarised): 26 s (5×5×5 k-mesh) and 40 s (256 k-points) on 16 vCPUs (AMD EPYC).", "Our DFT code, r²SCAN single point (34 atoms, 128 k-points, spin-polarised): 46 s on 16 vCPUs (AMD EPYC).", "Together these used 30 vCPU-minutes."]}}